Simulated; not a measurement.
{"formula": "In3Ga", "space_group": "Pmmn", "property": "plasma frequency and Fermi velocity", "method": {"name": "r²SCAN", "program": "The DFT code and BoltzTraP2 26.3.1", "known_error": "In our tests on 28 metals, its plasma frequencies missed the measured ones by 13% in the median and were mostly too high, most of all in the magnets Fe and FeSn, at 1.7 and 2.6 times the measured."}, "notes": ["BoltzTraP2 interpolated the bands from 3264 irreducible k-points. The sums over the Fermi surface are at 300 K, without spin–orbit coupling. The plasma frequency is Drude's, unscreened. All electrons are taken to have one mean free path λ, which isn't calculated. Correlations that make electrons heavier are left out."], "caution": "The crystal's structure or ground state is in some doubt; see the notes after the results.", "values": {"plasma_frequency_eV": 7.46, "rms_fermi_velocity_1e5_m_per_s": 11.5, "resistivity_times_mean_free_path_1e-16_ohm_m2": 10.6, "lowest_plasma_frequency_eV": 6.57, "highest_plasma_frequency_eV": 8.1, "resistivity_times_mean_free_path_along_best_axis_1e-16_ohm_m2": 9.43, "resistivity_times_mean_free_path_along_worst_axis_1e-16_ohm_m2": 13.0}, "structure": {"origin_choice": 2, "cell": {"a": 4.213, "b": 8.419, "c": 5.624}, "sites": [["In", "2a", 0.25, 0.25, 0.2042], ["In", "4e", 0.25, 0.0369, 0.7546], ["Ga", "2b", 0.25, 0.75, 0.4286]], "relaxed_in": "r²SCAN", "starting_structure": "a calculated one from the Alexandria database"}, "ground_state": {"method": "r²SCAN", "program": "dft", "energy_above_hull_meV_per_atom": 51, "magnetic_order": "none"}, "notes_on_the_results": {"notes": ["The plasma frequency is 8.10 eV along b, 7.62 along a and 6.57 along c, with a root mean square of 7.46. On their own k-mesh, these sums have 0.40 states per eV and atom at the Fermi level.", "The resistivity times λ is 9.43 × 10⁻¹⁶ Ω m² along b, 10.1 along a and 13.0 along c, with a harmonic mean of 10.6.", "The remaining notes are on the crystal's structure and ground state.", "The crystal's relaxation moved far from the starting structure."]}, "run_times": {"this_property": ["r²SCAN single point with band energies (8 atoms, 240 k-points, bands at 80 k-points): 28 s on 4 vCPUs (Intel Xeon).", "r²SCAN single point with band energies, 9 runs (8 atoms, 240 k-points): from 9 s (bands at 320 k-points) to 58 s (bands at 1,632 k-points) on 16 vCPUs (Intel Xeon), summing to 3.8 min.", "BoltzTraP2, band interpolation and Boltzmann transport, 4 runs (8 atoms, 10 bands): from 12 s (184 irreducible k-points) to 20 s (1,176 irreducible k-points) on 4 vCPUs (AMD EPYC), summing to 68 s.", "BoltzTraP2, band interpolation and Boltzmann transport (8 atoms, 10 bands, 3,264 irreducible k-points): 42 s on 32 vCPUs (Intel Xeon).", "Together these used 90 vCPU-minutes."]}}